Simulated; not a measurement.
{"formula": "CrRh5", "space_group": "Cmmm", "property": "magnetic moments under pressure", "method": {"name": "r²SCAN, from cells of slightly less and more volume with the shape and atoms relaxed, at 0 K", "program": "dft", "known_error": "In our tests of r²SCAN on three strongly magnetic metals, the net moment's fall with pressure was within 12% of the measured one in two of them, but three times too small in YFe₂, and in 29 crystals whose d ln m/d ln V was 1 or more, another meta-GGA found no magnetic order in half, and typically differed by a factor of two in the rest."}, "notes": ["The remaining notes are on the crystal's structure and ground state.", "r²SCAN puts the magnetic metals Cr, Fe and Co too low in energy beside many of their compounds, so one that has been made can seem unstable, most of all where that element is among its competing phases.", "r²SCAN can give a metal moments that are too large, or that the real one lacks, and can choose the wrong order."], "structure": {"cell": {"a": 3.785, "b": 11.393, "c": 3.788}, "sites": [["Cr", "2a", 0, 0, 0], ["Rh", "2c", 0.5, 0, 0.5], ["Rh", "4i", 0, 0.3363, 0], ["Rh", "4j", 0, 0.1659, 0.5]], "relaxed_in": "r²SCAN", "starting_structure": "a calculated one from the Alexandria database"}, "values": {"log_moment_slope_with_log_volume": 2.85, "hydrostatic_bulk_modulus_GPa": 241}, "ground_state": {"method": "r²SCAN", "program": "dft", "energy_above_hull_meV_per_atom": 1, "magnetic_order": "ferromagnetic"}, "notes_on_the_results": {"notes": ["With 2% less and more volume (steps of 0.02 in ln V), and the shape and atoms relaxed, in the same magnetic order, the pressure changes by +5.07 and −4.56 GPa, which is a bulk modulus of 241 GPa. Each 1% of volume changes a by 0.33%, b by 0.36% and c by 0.31%.", "The integral of the spin density's size, which is 0.79 μB per atom, changes by −5.65% when squeezed and by +5.76% when stretched, so d ln m/d ln V is 2.85. The net moment changes by +0.028 and −0.042 μB per formula unit."]}, "run_times": {"this_property": ["r²SCAN relaxation in a fixed cell, 6 runs (6 atoms, 972 k-points, spin-polarised): from 13 s (2 steps) to 24 s (3 steps) on 16 vCPUs (AMD EPYC), summing to 1.8 min."]}}